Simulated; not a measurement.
{"formula": "MnV2S6", "space_group": "C2/m", "property": "relaxed structure and formation energy", "method": {"name": "r²SCAN+rVV10", "program": "dft", "known_error": "On layered crystals in our tests, it missed measured formation enthalpies by 0.08 eV per atom and volumes by 1.9% on average. Its competing phases and elements may have used one too. Put on one zero, their energies agreed within 0.13 meV per atom in nine of ten, but about one magnetic run in fifty ended in another state."}, "notes": ["A learned potential took the relaxation's first steps, and DFT finished it. No distortion of lower symmetry was looked for, except any that an order of spins or orbitals brings, so the crystal may be unstable against one.", "The hull is built from a list of measured and predicted phases of these elements, in the same method. Most of those were relaxed by a learned potential and then loosely by DFT, which in a few left the potential's cell as it was.", "In our tests the cohesive energies of 22 transition metals missed by 0.4 eV per atom on average, and a compound carries its elements' errors in proportion.", "A label such as S1 counts that element's sites, in the structure's order.", "The formation energy is relative to antiferromagnetic δ-Mn (lower in r²SCAN+rVV10 than its usual form), bcc V and orthorhombic S₈.", "Our list of phases has no other structure of this formula, so none was compared.", "r²SCAN+rVV10 can give a metal moments that are too large, or that the real one lacks, and can choose the wrong order."], "caution": "Some of these results are doubtful; see the notes after them.", "structure": {"cell": {"a": 15.097, "b": 3.262, "c": 7, "beta": 107.49}, "sites": [["Mn", "2a", 0, 0, 0], ["V", "4i", 0.3258, 0, 0.651], ["S", "4i", 0.1623, 0, 0.0969], ["S", "4i", 0.166, 0, 0.5864], ["S", "4i", 0.4939, 0, 0.7603]], "relaxed_in": "r²SCAN+rVV10", "before_relaxation": {"source": "a calculated one from the Alexandria database", "space_group": "C2/m", "cell": {"a": 15.861, "b": 3.233, "c": 7.454, "beta": 112.81}, "sites": [["Mn", "2a", 0, 0, 0], ["V", "4i", 0.3266, 0, 0.6512], ["S", "4i", 0.1591, 0, 0.1052], ["S", "4i", 0.1698, 0, 0.5758], ["S", "4i", 0.4914, 0, 0.7702]]}}, "values": {"formation_energy_eV_per_atom": -0.954, "energy_above_hull_meV_per_atom": 22, "cohesive_energy_eV_per_atom": 4.49, "band_gap_eV": 0.0, "states_at_fermi_level_per_eV_per_atom": 0.15, "unenhanced_sommerfeld_coefficient_mJ_per_K2_per_mol_of_atoms": 0.35, "density_g_per_cm3": 3.53, "volume_Å3_per_atom": 18.27, "magnetic_order": "ferromagnetic", "kind_of_order_is_decided_in_this_method": false, "net_moment_μB_per_formula_unit": 5.02, "dimensions_of_bonding": 2, "is_polar": false, "nearest_neighbours_Å": {"Mn–S": 2.32, "V–S": 2.32}, "neighbours": {"Mn": "6 S (4 at 2.32 and 2 at 2.34 Å) [MnS₆ octahedron]", "V": "6 S at 2.32 to 2.42 Å and 2 V at 3.08 Å [VS₆ octahedron, angles 86 to 98°]", "S1": "1 Mn at 2.34 Å and 2 V at 2.37 Å", "S2": "3 V (1 at 2.32 and 2 at 2.36 Å)", "S3": "2 Mn at 2.32 Å and 1 V at 2.42 Å"}, "shortest_distances_of_other_pairs_Å": {"Mn–Mn": 3.26, "Mn–V": 3.42}, "lowest_mixture_of_other_formulas": [{"formula": "V5S8", "space_group": "C2/m", "share_of_atoms": 0.481, "formation_energy_eV_per_atom": -1.218, "structure_is_from": "the Materials Project"}, {"formula": "MnS2", "space_group": "P-3m1", "share_of_atoms": 0.333, "formation_energy_eV_per_atom": -0.8, "structure_is_by_analogy": true}, {"formula": "VS4", "space_group": "C2/c", "share_of_atoms": 0.185, "formation_energy_eV_per_atom": -0.661, "structure_is_from": "the Materials Project"}], "energy_above_that_mixture_meV_per_atom": 22}, "notes_on_the_results": {"notes": ["The states at the Fermi level are averaged over about 0.1 eV. Its bands overlap so little that this average may be what gives it most of them, so they and the Sommerfeld coefficient are only rough.", "Through its 6 S, Mn shares edges with 2 Mn and 4 V. Through its 6 S, V shares edges with 2 Mn and 4 V.", "The strongest bonds, judged by their lengths, form layers, and the shortest contact between those is S–S at 3.58 Å.", "The magnetic order is undecided, since the lowest states are too close to rank with confidence.", "It has no gap, as the valence and conduction bands overlap, by at least 0.16 eV.", "Its bands, in r²SCAN+rVV10, touch or overlap only slightly, and that functional can close a real gap."]}, "run_times": {"relaxation_and_ground_state": ["The learned potential PET-OMat, first guess at the structure, which DFT may not use (9 atoms): 12 s on 4 vCPUs (Intel Xeon).", "r²SCAN+rVV10 single point, 2 runs (9 atoms): 10 s (60 k-points, spin-polarised) and 12 s (192 k-points, light settings) on 4 vCPUs (AMD EPYC).", "r²SCAN+rVV10 single point, 15 runs (spin-polarised, light settings): from 6 s (9 atoms, 240 k-points) to 16 s (18 atoms, 96 k-points) on 16 vCPUs (AMD EPYC), summing to 2.7 min.", "r²SCAN+rVV10 relaxation, 7 runs (spin-polarised): from 20 s (9 atoms, 525 k-points, 2 steps) to 37 s (18 atoms, 324 k-points, 5 steps) on 16 vCPUs (AMD EPYC), summing to 3.1 min.", "r²SCAN+rVV10 single point, 5 runs (spin-polarised, light settings): from 32 s (18 atoms, 96 k-points) to 1.9 min (9 atoms, 192 k-points) on 16 vCPUs (AMD EPYC), summing to 5.2 min.", "r²SCAN+rVV10 single point with band energies, 4 runs (9 atoms, 600 k-points, spin-polarised): from 16 s (bands at 5 k-points) to 25 s (bands at 348 k-points) on 16 vCPUs (AMD EPYC), summing to 75 s.", "Together these used 3.3 vCPU-hours."]}}